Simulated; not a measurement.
{"formula": "CaMn5Br12", "space_group": "C2/m", "property": "refractive index and optical absorption", "method": {"name": "r²SCAN+U+rVV10 by independent particles, moved to HSE06's gap, without excitons, local fields, phonons or spin–orbit coupling", "program": "dft", "known_error": "We have no test on magnets, and in our tests on 54 other crystals with direct gaps over 1.2 eV, it missed the refractive index measured below the gap by 3% on average."}, "notes": ["In a magnet one shift for all transitions is crude, and those within an ion's own shell, which colour many such crystals, are missing. Local fields would lower the index and the absorption most for light polarised perpendicular to its layers. In our tests on four layered semiconductors, that index less the one within the layers was 0.2 to 0.6 too high, so a large birefringence may be half the real one, and a small one many times too small or of the wrong sign.", "The onsets share the error of HSE06's gap. We have no test on such salts of divalent manganese, and in our tests on ten ionic halides without moments, to which it gave 4 to 6 eV, HSE06 was 1.1 to 2.6 eV narrower than the measured band gap.", "Coordinates of k are in the reciprocal axes of the conventional cell.", "The remaining notes are on the crystal's structure and ground state.", "In our tests on five chlorides and bromides, the gap in r²SCAN with a U was up to 1.5 eV too narrow.", "r²SCAN+U+rVV10 can choose the wrong magnetic order, or give one to a crystal that really has none."], "caution": "The crystal's structure or ground state is in some doubt; see the notes after the results.", "values": {"refractive_index_at_long_wavelengths": 1.92, "electronic_permittivity": 3.68, "refractive_index_at_589_nm": 1.96, "refractive_index_at_589_nm_by_polarisation": {"perpendicular to the ab plane": 1.93, "along a": 1.98, "along b": 1.98}, "birefringence_at_long_wavelengths": 0.04, "birefringence_at_589_nm": 0.044, "abbe_number": 30, "onset_of_direct_absorption_at_1_per_μm_eV": 4.8, "onset_above_band_gap_eV": 0.57, "onset_of_direct_absorption_at_10_per_μm_eV": 5.58, "direct_absorption_at_589_nm_per_μm": 0, "efficiency_of_an_ideal_solar_cell_0.5_μm_thick_by_direct_absorption_percent": 0.0}, "structure": {"cell": {"a": 6.78, "b": 11.744, "c": 12.749, "beta": 79.8}, "sites": [["Ca", "2a", 0, 0, 0], ["Mn", "2d", 0, 0.5, 0.5], ["Mn", "4g", 0, 0.3333, 0], ["Mn", "4h", 0, 0.1666, 0.5], ["Br", "4i", 0.2058, 0, 0.3807], ["Br", "4i", 0.3938, 0, 0.8754], ["Br", "8j", 0.2066, 0.3336, 0.381], ["Br", "8j", 0.1346, 0.1762, 0.1246]], "relaxed_in": "r²SCAN+U+rVV10 (U = 1.7 eV on Mn)", "starting_structure": "a guess, made by putting other elements into another crystal's structure, and relaxing or resizing it with learned potentials"}, "ground_state": {"method": "r²SCAN+U+rVV10", "program": "dft", "energy_above_hull_meV_per_atom": 7, "magnetic_order": "ferrimagnetic", "kind_of_order_is_decided_in_this_method": false}, "notes_on_the_results": {"notes": ["Every transition is moved up by 0.63 eV, which makes the least direct gap 4.39 eV, as in HSE06. The band gap in HSE06 is 4.24 eV, and without phonons nothing is absorbed between the two. The calculated cell is nearly 3 copies of a smaller one, whose bands it folds together, so the least direct gap here may be an indirect gap of that smaller cell.", "The transition across r²SCAN+U+rVV10's least direct gap, at a point near k = (0.39, 0.79, 0.28) in this cell's folded zone, is forbidden or nearly so: its Kane energy 2|p|²/m is under 0.01 eV. The first transition at that point whose mean Kane energy is 1 eV or more lies 1.47 eV higher.", "Direct absorption that is under 1 per μm, but can still matter in a thick piece, begins at the least direct gap of 4.39 eV.", "Some polarisation reaches 1 per μm at 4.63 eV, and at 5.17 eV all of them do, a spread of 0.54 eV. The first polarisation lies perpendicular to the ab plane and the last along b, 90° apart.", "Up to 11 eV, the mean ε₂, smoothed by 0.1 eV, has peaks of 6.3 at 7.5 eV and 5.3 at 9.7 eV.", "The remaining notes are on the crystal's structure and ground state.", "The magnetic order is undecided, since the lowest states are too close to rank with confidence."]}, "run_times": {"this_property": ["HSE06 single point with band energies (18 atoms, 12 k-points, bands at 7 k-points, spin-polarised): 48 s on 16 vCPUs (Intel Xeon).", "r²SCAN+U+rVV10 single point with independent-particle optics (18 atoms, 96 k-points, 24-point k-mesh for the optics, 206 bands, k·p interpolation between the k-points, spin-polarised): 42 s on 16 vCPUs (AMD EPYC).", "r²SCAN+U+rVV10 single point with independent-particle optics (18 atoms, 96 k-points, 1 k-point for the optics, 74 empty bands, spin-polarised): 94 s on 16 vCPUs (Intel Xeon).", "Together these used 49 vCPU-minutes."]}}